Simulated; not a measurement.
{"formula": "CoSi", "space_group": "Pm-3m", "property": "Bader charges", "method": {"name": "r²SCAN, with Bader's analysis of the density", "program": "our DFT code", "known_error": "In our tests on over 100 crystals, our DFT code's and VASP's mean charges of an element differed by 0.01 e in the median, and by about 0.3 e at most, in perchlorates, where our DFT code's match a calculation with all the electrons."}, "notes": ["A Bader charge is not an oxidation state: in a salt it's usually smaller, and in an alloy it also counts how the atoms share the space.", "Our own script averages the atoms' charges, and gives any maximum of the density on a bond between two like atoms of a non-metal or metalloid to those atoms.", "Electrons between the atoms, as in an electride, count as an atom's unless the density has a maximum there.", "The remaining notes are on the crystal's structure and ground state.", "A real form can lie above another if it is made at high pressure or temperature. DFT can also misrank two forms, as r²SCAN puts rutile above anatase, and hcp Co above bcc.", "r²SCAN puts the magnetic metals Cr, Fe and Co too low in energy beside many of their compounds, so one that has been made can seem unstable, most of all where that element is among its competing phases.", "r²SCAN can give a metal moments that are too large, or that the real one lacks, and can choose the wrong order."], "caution": "The crystal's structure or ground state is in some doubt; see the notes after the results.", "values": {"mean_charges_e": {"Co": -0.43, "Si": 0.43}, "mean_basin_volumes_Å3": {"Co": 10.8, "Si": 10.3}}, "structure": {"cell": {"a": 2.763}, "sites": [["Co", "1a", 0, 0, 0], ["Si", "1b", 0.5, 0.5, 0.5]], "relaxed_in": "r²SCAN", "starting_structure": "a calculated one from the Materials Project"}, "ground_state": {"method": "r²SCAN", "program": "our DFT code", "energy_above_hull_meV_per_atom": 154, "magnetic_order": "ferromagnetic"}, "notes_on_the_results": {"notes": ["The remaining notes are on the crystal's structure and ground state.", "The crystal lies 154 meV per atom above another structure of this formula, a measured one (COD 1010036) in space group P2_13."]}, "run_times": {"this_property": ["Our DFT code, r²SCAN single point with Bader charges (2 atoms, 9,826 k-points, spin-polarised): 12 s on 4 vCPUs (Intel Xeon)."]}}